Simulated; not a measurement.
{"formula": "C28H24CoN6O8", "space_group": "P-1", "property": "Bader charges", "method": {"name": "r²SCAN+rVV10, with Bader's analysis of the density", "program": "our DFT code", "known_error": "In our tests on over 100 crystals, our DFT code's and VASP's mean charges of an element differed by 0.01 e in the median, and by about 0.3 e at most, in perchlorates, where our DFT code's match a calculation with all the electrons."}, "notes": ["Sites are numbered by element in the order of the structure's list, and are given only where an element's atoms differ by 0.05 e or more.", "A Bader charge is not an oxidation state: in a salt it's usually smaller, and in an alloy it also counts how the atoms share the space.", "Our own script averages the atoms' charges, and gives any maximum of the density on a bond between two like atoms of a non-metal or metalloid to those atoms.", "The remaining notes are on the crystal's structure and ground state.", "Without a U, the gap in r²SCAN+rVV10 of a compound with moments on an open d shell can be several times too narrow.", "r²SCAN+rVV10 can choose the wrong magnetic order, or give one to a crystal that really has none."], "caution": "The crystal's structure or ground state is in some doubt; see the notes after the results.", "structure": {"cell": {"a": 7.674, "b": 9.751, "c": 9.748, "alpha": 76.75, "beta": 82.24, "gamma": 71.5}, "sites": [["N", "2i", 0.0036, 0.2155, 0.9138], ["N", "2i", 0.3518, 0.5596, 0.8558], ["N", "2i", 0.4337, 0.6892, 0.3699], ["H", "2i", 0.0311, 0.6088, 0.7531], ["H", "2i", 0.0651, 0.8025, 0.4935], ["H", "2i", 0.1279, 0.276, 0.6394], ["H", "2i", 0.2381, 0.4666, 0.2811], ["H", "2i", 0.2457, 0.722, 0.1769], ["H", "2i", 0.2562, 0.1721, 0.9928], ["H", "2i", 0.2396, 0.8893, 0.834], ["H", "2i", 0.2599, 0.6405, 0.7938], ["H", "2i", 0.3652, 0.8409, 0.9628], ["H", "2i", 0.4011, 0.0542, 0.2214], ["H", "2i", 0.4465, 0.5905, 0.8963], ["H", "2i", 0.4069, 0.8627, 0.6474], ["Co", "1a", 0, 0, 0], ["C", "2i", 0.025, 0.4981, 0.7987], ["C", "2i", 0.0346, 0.09, 0.2658], ["C", "2i", 0.0793, 0.1834, 0.4737], ["C", "2i", 0.126, 0.5429, 0.2205], ["C", "2i", 0.1321, 0.6851, 0.1613], ["C", "2i", 0.1491, 0.2551, 0.9321], ["C", "2i", 0.1559, 0.1228, 0.3545], ["C", "2i", 0.1662, 0.3952, 0.8768], ["C", "2i", 0.1861, 0.2284, 0.5476], ["C", "2i", 0.3301, 0.4278, 0.9122], ["C", "2i", 0.3416, 0.104, 0.312], ["C", "2i", 0.3705, 0.2148, 0.501], ["C", "2i", 0.4489, 0.1508, 0.3839], ["C", "2i", 0.4789, 0.2669, 0.5728], ["O", "2i", 0.1097, 0.0039, 0.1816], ["O", "2i", 0.1357, 0.844, 0.722], ["O", "2i", 0.2731, 0.9242, 0.9125], ["O", "2i", 0.438, 0.334, 0.9963]], "relaxed_in": "r²SCAN+rVV10", "starting_structure": "a measured one from the Crystallography Open Database"}, "values": {"mean_charges_e": {"N": -1.31, "H": 0.26, "Co": 1.43, "C": 0.37, "O": -1.26}, "charges_of_unlike_sites_e": {"N1": -1.34, "N2": -1.34, "N3": -1.27, "H1": 0.08, "H2": 0.1, "H3": 0.08, "H4": 0.09, "H5": 0.14, "H6": 0.13, "H7": 0.64, "H8": 0.49, "H9": 0.63, "H10": 0.1, "H11": 0.5, "H12": 0.12, "C1": -0.04, "C2": 1.72, "C3": -0.02, "C4": -0.01, "C5": 0.52, "C6": 0.55, "C7": -0.04, "C8": -0.02, "C9": -0.01, "C10": 1.56, "C11": -0.01, "C12": 0.07, "C13": -0.02, "C14": 0.93}, "mean_basin_volumes_Å3": {"N": 18.1, "H": 4.7, "Co": 9.1, "C": 9.9, "O": 16.6}}, "ground_state": {"method": "r²SCAN+rVV10", "program": "our DFT code", "energy_above_hull_meV_per_atom": 199, "magnetic_order": "ferromagnetic", "kind_of_order_is_decided_in_this_method": false}, "notes_on_the_results": {"notes": ["The basins leave out 4% of the cell, where the density is under 0.001 electrons per bohr³.", "The remaining notes are on the crystal's structure and ground state.", "Its volume ends 7% smaller than in the measured structure from which it began. The calculation leaves out thermal and zero-point expansion.", "The magnetic order is undecided, since the lowest states are too close to rank with confidence. The spins lie 7.7 Å or more apart and hardly couple, so they would be paramagnetic at all but the lowest temperatures.", "With one of its ions in another spin state, the crystal lies about as low, and the real one may be in that state."]}, "run_times": {"this_property": ["Our DFT code, r²SCAN+rVV10 single point with Bader charges (67 atoms, 64 k-points, spin-polarised): 2.1 min on 16 vCPUs (AMD EPYC)."]}}